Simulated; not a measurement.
{"formula": "AgRhO3", "space_group": "Pmma", "property": "band gap", "method": {"name": "HSE06, without phonons or spin–orbit coupling", "program": "dft", "known_error": "In our tests HSE06 left no gap in two magnets that are measured to have one of about 1 eV or more."}, "notes": ["The calculation keeps the crystal's symmetry, so it could miss a gap that needs orbitals or charges to order, or atoms to pair.", "Spin–orbit coupling, which is left out, can open a gap in a partly filled 4d or 5d shell.", "An atomic sphere holds only a third to three quarters of a 4d or 5d ion's spin.", "The remaining notes are on the crystal's structure and ground state.", "Without a U, r²SCAN can turn an insulating oxide or halide with moments into a metal.", "r²SCAN can give a metal moments that are too large, or that the real one lacks, and can choose the wrong order."], "caution": "The crystal's structure or ground state is in some doubt; see the notes after the results.", "values": {"band_gap_eV": 0.0, "sizes_of_the_largest_moments_within_atomic_spheres_μB": {"Rh": 0.51, "O": 0.37, "Ag": 0.26}}, "structure": {"cell": {"a": 7.216, "b": 3.046, "c": 5.292}, "sites": [["Ag", "2e", 0.25, 0, 0.4859], ["Rh", "2b", 0, 0.5, 0], ["O", "2f", 0.25, 0.5, 0.1251], ["O", "4i", 0.0302, 0, 0.7577]], "relaxed_in": "r²SCAN", "starting_structure": "a calculated one from the Alexandria database"}, "ground_state": {"method": "r²SCAN", "program": "dft", "energy_above_hull_meV_per_atom": 64, "band_gap_eV": 0.0, "magnetic_order": "antiferromagnetic", "kind_of_order_is_decided_in_this_method": false}, "notes_on_the_results": {"notes": ["The remaining notes are on the crystal's structure and ground state.", "The magnetic order is undecided, since the lowest states are too close to rank with confidence."]}, "run_times": {"this_property": ["HSE06 single point with band energies, 2 runs (20 atoms, 72 k-points, bands at 14 k-points, spin-polarised): 1.8 to 2.0 min each on 16 vCPUs (AMD EPYC).", "PBEsol+U single point, 6 runs (20 atoms, 12 k-points, spin-polarised): 9 to 13 s each on 4 vCPUs, summing to 60 s.", "PBEsol+U search for the lowest filling of the orbitals (20 atoms, 12 k-points, spin-polarised, light settings): 50 s on 4 vCPUs (Intel Xeon).", "Together these used 68 vCPU-minutes."]}}